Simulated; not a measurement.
{"formula": "La3Ga4Cl", "space_group": "I4/mcm", "property": "electron–phonon coupling and superconductivity", "method": {"name": "Harmonic phonons and their coupling to the electrons by linear response in r²SCAN, without spin–orbit coupling, and then the isotropic Eliashberg equations, with an assumed μ* of 0.13, the conventional value (arXiv:cond-mat/9604124), which we take at the phonons' root mean square energy", "program": "dft", "known_error": "In our tests on 39 superconductors it gave 0.3 to 5.5 times the measured transition temperature, and typically 1.3 times, on 20 its λ was typically 1.5 times the value inferred from experiment, and a few metals that hardly superconduct, or don't, got transitions of up to 12 K."}, "notes": ["The mesh of phonons stands for a supercell 11 Å wide. The electrons' smearing of 0.4 eV, with which the phonons were calculated, can hide a weak charge-density wave. For the sums over the Fermi surface, the phonons and their coupling were interpolated onto a much denser mesh.", "A transition temperature of zero means that none was found down to 0.1 K."], "values": {"electron_phonon_coupling_lambda": 0.32, "lambda_by_the_element_that_moves": {"La": 0.15, "Ga": 0.15, "Cl": 0.02}, "three_lowest_branches_share_of_lambda_percent": 5, "most_strongly_coupled_share_of_the_zone_that_gives_half_of_lambda_percent": 40, "superconducting_temperature_K": 0.0, "superconducting_temperature_at_other_mu_star_K": {"0.10": 0.13, "0.16": 0}, "superconducting_temperature_anisotropic_K": 0.0, "sommerfeld_coefficient_with_phonon_enhancement_mJ_per_K2_per_mol_of_formula_units": 7.9, "states_of_both_spins_at_fermi_level_per_eV_per_atom": 0.32, "plasma_energy_eV": 2.6, "root_mean_square_fermi_speed_1e6_m_per_s": 0.44, "coupling_weighted_logarithmic_mean_phonon_energy_meV": 14, "coupling_weighted_root_mean_square_phonon_energy_meV": 15, "lambda_times_mean_square_phonon_energy_meV2": 71, "phonon_energy_below_which_half_of_lambda_lies_meV": 13, "highest_phonon_energy_meV": 33}, "structure": {"cell": {"a": 8.197, "c": 11.419}, "sites": [["La", "4a", 0, 0, 0.25], ["La", "8h", 0.1606, 0.6606, 0], ["Ga", "16l", 0.1427, 0.6427, 0.2998], ["Cl", "4c", 0, 0, 0]], "relaxed_in": "r²SCAN", "starting_structure": "a measured one from the Crystallography Open Database"}, "ground_state": {"method": "r²SCAN", "program": "dft", "energy_above_hull_meV_per_atom": 0, "magnetic_order": "none"}, "notes_on_the_results": {"notes": ["With an eighth of the points on the mesh for the Fermi surface, λ comes out within 1%. The density of states on the mesh for the Fermi surface is 6% above the converged one, so λ is probably about as much too high. The figure that is given for the states at the Fermi level is the converged one, and not the mesh's. The phonons' own mesh wasn't refined. At q = (0.5, 0, 0.5) in the reciprocal axes of the cell that is given, where a distortion would double the primitive cell, the phonons are merely interpolated, so an instability there could be missed."]}, "run_times": {"this_property": ["r²SCAN single point, 2 runs (16 atoms): 10 s (3×3×3 k-mesh) and 35 s (6×6×6 k-mesh) on 4 vCPUs (Intel Xeon).", "r²SCAN relaxation (16 atoms, 5×5×5 k-mesh, 2 steps): 6 s on 16 vCPUs (AMD EPYC).", "r²SCAN DFPT electron–phonon coupling with its ground state, Boltzmann resistivity and Eliashberg equations (16 atoms, 108 k-points, 4-point q-mesh, 2,048-point fine k- and q-mesh): 73 min on 60 vCPUs (Intel Xeon).", "Together these used 73 vCPU-hours."]}}